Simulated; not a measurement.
{"formula": "PtS4F", "space_group": "P-1", "property": "Bader charges", "method": {"name": "r²SCAN+rVV10, with Bader's analysis of the density", "program": "our DFT code", "known_error": "In our tests on over 100 crystals, our DFT code's and VASP's mean charges of an element differed by 0.01 e in the median, and by about 0.3 e at most, in perchlorates, where our DFT code's match a calculation with all the electrons."}, "notes": ["Sites are numbered by element in the order of the structure's list, and are given only where an element's atoms differ by 0.05 e or more.", "A Bader charge is not an oxidation state: in a salt it's usually smaller, and in an alloy it also counts how the atoms share the space.", "Our own script averages the atoms' charges, and gives any maximum of the density on a bond between two like atoms of a non-metal or metalloid to those atoms.", "The values leave out spin–orbit coupling.", "The remaining notes are on the crystal's structure and ground state.", "In our tests on compounds of Rh, Ir, Pd, Pt or Au with oxygen or a halogen, the gap in r²SCAN+rVV10 was typically 30 to 50% narrower than HSE06's, which may itself be too wide."], "structure": {"cell": {"a": 5.409, "b": 5.529, "c": 9.307, "alpha": 106.23, "beta": 103.36, "gamma": 90.81}, "sites": [["Pt", "1a", 0, 0, 0], ["Pt", "1e", 0.5, 0.5, 0], ["S", "2i", 0.0752, 0.3518, 0.9261], ["S", "2i", 0.1735, 0.143, 0.5576], ["S", "2i", 0.3179, 0.1924, 0.3957], ["S", "2i", 0.3632, 0.851, 0.9258], ["F", "2i", 0.1702, 0.4228, 0.339]], "relaxed_in": "r²SCAN+rVV10", "starting_structure": "a calculated one from the Alexandria database"}, "values": {"mean_charges_e": {"Pt": 0.3, "S": 0.09, "F": -0.66}, "charges_of_unlike_sites_e": {"S1": -0.13, "S2": 0.02, "S3": 0.62, "S4": -0.14}, "mean_basin_volumes_Å3": {"Pt": 22.5, "S": 22.6, "F": 15.9}}, "ground_state": {"method": "r²SCAN+rVV10", "program": "our DFT code", "energy_above_hull_meV_per_atom": 142, "magnetic_order": "none"}, "run_times": {"this_property": ["Our DFT code, r²SCAN+rVV10 single point with Bader charges (12 atoms, 168 k-points): 18 s on 16 vCPUs (AMD EPYC)."]}}